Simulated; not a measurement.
{"formula": "AlP", "space_group": "P6_3mc", "property": "dielectric response", "method": {"name": "r²SCAN perturbation theory, at 0 K", "program": "dft", "known_error": "In our tests against measurements, in r²SCAN, electronic permittivities of main-group and closed-shell compounds were typically 4% too high (65 crystals), and static ones under 20 were 4% off (85, mostly measured at room temperature)."}, "notes": ["The indices and the reflectance, at normal incidence, hold well below the gap and above the vibrations, and the polarisability is by Clausius and Mossotti's relation. A single permittivity is a mean over directions, and the single index and the reflectance follow from the mean electronic permittivity. The principal indices are listed lowest first, and the birefringence is their spread.", "Tensors have x along a and y in the plane of a and b, and a Born tensor is that of the atom at its site's listed position, with a row for each direction of the field.", "The listed frequencies are harmonic, at Γ and transverse, with each degenerate set given once. Stability away from Γ wasn't calculated.", "The static permittivity is for a cell that keeps its shape, so it leaves out any part from a piezoelectric strain.", "The remaining notes are on the crystal's structure and ground state.", "The gap in r²SCAN is typically 20 to 30% too narrow, by our tests."], "caution": "Some of these results are doubtful; see the notes after them.", "structure": {"cell": {"a": 3.868, "c": 6.35}, "sites": [["Al", "2b", "1/3", "2/3", 0], ["P", "2b", "1/3", "2/3", 0.3748]], "relaxed_in": "r²SCAN", "starting_structure": "a calculated one from the Alexandria database"}, "values": {"static_permittivity": 9.58, "electronic_permittivity": 7.38, "ionic_permittivity": 2.2, "refractive_index": 2.72, "principal_refractive_indices": [2.698, 2.698, 2.752], "birefringence": 0.054, "reflectance_below_the_gap": 0.213, "electronic_polarisability_Å3_per_formula_unit": 6.68, "static_permittivity_tensor": [[9.36, 0, 0], [0, 9.36, 0], [0, 0, 10.0]], "electronic_permittivity_tensor": [[7.28, 0, 0], [0, 7.28, 0], [0, 0, 7.58]], "born_charges_e": [{"site": "Al", "mean": 2.25, "tensor": [[2.2, 0, 0], [0, 2.2, 0], [0, 0, 2.35]]}, {"site": "P", "mean": -2.25, "tensor": [[-2.2, 0, 0], [0, -2.2, 0], [0, 0, -2.35]]}], "infrared_active_frequencies_cm-1": [433, 438], "permittivity_that_each_adds": [0.82, 1.39], "other_optical_frequencies_cm-1": [112, 347, 400, 421], "highest_polar_longitudinal_frequency_cm-1": 498}, "measured": ["Measured on AlP (zincblende, F-43m): electronic permittivity 7.6 (300 K).", "Measured on AlP (zinc-blende, F-43m): electronic permittivity 7.5.", "Measured on AlP (F-43m): refractive index 3.03 (near the band-gap wavelength).", "Measured on AlP (F-43m): refractive index 3.03 (near band-gap wavelength).", "Measured on AlP (F-43m): refractive index 3.027 (at 506 nm, at the band gap energy).", "Measured on AlP (zincblende, F-43m): static permittivity 9.8.", "Measured on AlP (zincblende, F-43m): zone-centre LO phonon 62.1 meV."], "ground_state": {"method": "r²SCAN", "program": "dft", "energy_above_hull_meV_per_atom": 5, "magnetic_order": "none"}, "notes_on_the_results": {"notes": ["The k-mesh may be coarse for the vibrations. It wasn't refined further, since a small error in their forces would change the static permittivity by under 4%.", "Of the 2.20 that the ions add to the mean permittivity, 1.39 comes from the vibration at 438 cm⁻¹ (kinetic energy 53% Al and 47% P) and 0.82 from that at 433 cm⁻¹ (53% Al and 47% P). The polar vibrations' mean frequency, weighted by what each adds and taken over inverse squares, is 436 cm⁻¹.", "The lowest optical vibration's kinetic energy is 53% P and 47% Al, and the highest one's 53% Al and 47% P.", "The remaining notes are on the crystal's structure and ground state.", "The crystal lies 5 meV per atom above another structure of this formula, a measured one (COD 9008831) in space group F-43m."]}, "run_times": {"this_property": ["r²SCAN DFPT Γ-point phonons, permittivity and Born charges with their ground state (4 atoms, 245 k-points, 486-point k-mesh for the density and further k-points of its own for the field's response): 30 s on 4 vCPUs (AMD EPYC)."]}}